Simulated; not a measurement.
{"formula": "LaPd15Bi4", "space_group": "P4/mmm", "property": "orbital make-up of the electronic states", "method": {"name": "r²SCAN, with Löwdin's projections of the states", "program": "our DFT code", "known_error": "In our tests on 61 crystals, our DFT code and VASP agreed within 0.05 eV on a centre and 1 point on a share nine times in ten, but another choice of orbitals often changes a share by 10 to 60% of itself, and typically moves a centre by 0.1 eV, or by 0.3 for an early metal's d and 0.7 for a metal's p."}, "notes": ["Our DFT code projects the states on free atoms' orbitals, made orthogonal by Löwdin's method, and our own script averages over energy, so counts and shares are approximate.", "A shell's centre is the mean energy of the middle 80% of its filled states, over all its element's atoms, and its marks are the means around their 10% and 90% points. Its count includes its share of the bonds, so a formally empty shell has one too.", "Energies are from the Fermi level, and states are counted down to −12 eV, or −17 for La 5d, Bi 6s and Bi 6p. A shell may have gaps between its marks, so its centre is a mean and needn't be a level. Weight in a distant band can pull a mark far out, and the centre too.", "Densities of states are of both spins, and are converged to about 5%, except beside narrow peaks and in dips. Those at the Fermi level are averaged over about 0.1 eV, so beside a steep edge they take in its tail.", "The rest of the states lies in shells that aren't named, such as most elements' outer s, or in no orbital, as between the atoms. Most metals' empty p shells aren't projected on, so their neighbours' counts and shares take in part of that weight.", "The d shell of La is wide enough to take in part of the neighbours' states, so its weight in the filled states and at the Fermi level can be too high.", "The f shell of La is empty in the free atom, so its count is mixed in from other states, and its weight in the filled states and at the Fermi level depends much on the projection.", "These states are calculated without spin–orbit coupling, which would split Bi 6p."], "values": {"filled_shells": {"La 5d": {"electrons_per_atom": 2.2, "centre_eV": -3.17, "lower_mark_eV": -4.9, "upper_mark_eV": -1.1}, "La 4f": {"electrons_per_atom": 0.3, "centre_eV": -2.57, "lower_mark_eV": -4.0, "upper_mark_eV": -0.9}, "Pd 4d": {"electrons_per_atom": 9.3, "centre_eV": -2.88, "lower_mark_eV": -4.6, "upper_mark_eV": -1.3}, "Bi 6s": {"electrons_per_atom": 1.7, "centre_eV": -11.52, "lower_mark_eV": -12.7, "upper_mark_eV": -3.2}, "Bi 6p": {"electrons_per_atom": 3.0, "centre_eV": -4.67, "lower_mark_eV": -6.2, "upper_mark_eV": -1.1}}, "states_at_the_fermi_level_per_eV_per_atom": 0.53, "mean_states_per_eV_per_atom_in_ranges_from_the_fermi_level": {"−1.5 to 0 eV": 0.63, "−0.3 to 0 eV": 0.39, "0 to 0.3 eV": 0.68, "0 to 1.5 eV": 0.44}, "shares_at_the_fermi_level_percent": {"Pd 4d": 54, "Bi 6p": 30, "La 5d": 2, "Bi 6s": 2, "the rest": 12}, "states_at_the_fermi_level_per_eV_per_atom_of_its_element": {"La 5d": 0.23, "La 4f": 0.031, "Pd 4d": 0.38, "Bi 6s": 0.044, "Bi 6p": 0.79}}, "structure": {"cell": {"a": 4.145, "c": 20.381}, "sites": [["La", "1a", 0, 0, 0], ["Pd", "1c", 0.5, 0.5, 0], ["Pd", "2e", 0, 0.5, 0.5], ["Pd", "2h", 0.5, 0.5, 0.2056], ["Pd", "2h", 0.5, 0.5, 0.4013], ["Pd", "4i", 0, 0.5, 0.1047], ["Pd", "4i", 0, 0.5, 0.3023], ["Bi", "2g", 0, 0, 0.2023], ["Bi", "2g", 0, 0, 0.4008]], "relaxed_in": "r²SCAN", "starting_structure": "a calculated one from the Alexandria database"}, "ground_state": {"method": "r²SCAN", "program": "our DFT code", "energy_above_hull_meV_per_atom": 33, "magnetic_order": "none"}, "notes_on_the_results": {"notes": ["Within 1.5 eV of the Fermi level the density of states, per eV and atom and averaged over about 0.1 eV, is highest (1.35) at the lower end of that range. Within 1.5 eV of the Fermi level it is lowest (0.26) at the upper end of that range."]}, "run_times": {"this_property": ["Our DFT code, r²SCAN single point with density of states (20 atoms, 243 k-points, 1,024-point k-mesh for the density of states): 1.9 min on 16 vCPUs (Intel Xeon)."]}}